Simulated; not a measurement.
{"material": "amorphous SiO₂/largely crystalline HfO₂ with an oxide layer of 75% Mg and 25% Ca", "family": "dipole layers between amorphous silica and largely crystalline hafnia", "design": {"dopant": "Mg", "codopant": "Ca", "share": 25}, "added_cations_1e14_per_cm2": {"Ca": 1.81, "Mg": 5.44}, "method": "Learned potentials made this structure. NEP89 quenched the two films, and PET-MAD relaxed them, and then, with every mass set to 25 u, melted the middle of the stack at 5000 K, held it at 3200 K for 4.5 ps, cooled it to 1400 K in 9 ps and then to 100 K, and relaxed it. r²SCAN at 500 eV (PAW, Γ point, dipole correction) then relaxed it for up to 12 steps, towards 0.12 eV/Å. Atoms tagged 0 stayed where the potentials put them, and those tagged 2 moved as one body. The undoped stacks' and crystalline oxides' values were calculated beforehand in the DFT code, with the same PAW files. A threshold shift is the vacuum step of a blank, which is the same stack with a layer of HfO₂, less this stack's.", "check_against_measurements": "This method missed its check: for six elements, differences between mean shifts were 0.32 V off, where 0.25 was allowed and predicting no change gives 0.44. That supports a large change's direction, and not its size. The other quantities are unchecked. No measured shift was compared for Ca.", "limits": "There is no silicon channel, gate metal or fixed charge, and the layer was put at the interface by hand. The potentials have no explicit long-range electrostatics. PET-MAD's energies favour large dipoles more than r²SCAN's do, so it probably exaggerates differences between layers. The slab's free faces can set its gap. The melt's height is fixed by an assumed volume for each oxide, which the added thickness mostly repeats.", "note": "This is one small glass. Its step scatters from glass to glass by 0.6 to 1.2 V, depending on the layer, so only the mean of many is a prediction. A state's shares are as the DFT code divides it among the atoms, and another division would give other shares.", "zero_of_the_shifts": "The blank only adds HfO₂ to HfO₂, which should shift nothing, yet its vacuum step lies 0.26 ± 0.05 V from that of the stack with no layer, for an unknown cause. So the zero of these shifts is unsure by about that much, and those from the blank were mostly more negative than the measured ones.", "threshold_shift_of_all_cells_V": {"mean": -0.391, "standard_error": 0.074, "cells": 128, "mean_from_the_stack_with_no_layer": -0.126}, "r2SCAN": {"vacuum_step_hafnia_less_silica_eV": -1.322, "slab_gap_eV": 3.907, "highest_filled_state_shares": {"O": 0.94, "Si": 0.04, "Hf": 0.0, "Mg": 0.02, "Ca": 0.0}, "lowest_empty_state_shares": {"O": 0.4, "Si": 0.0, "Hf": 0.6, "Mg": 0.0, "Ca": 0.0}, "threshold_shift_V": -0.532, "largest_force_left_eV_per_angstrom": 0.104, "dopants": {"Ca": {"effective_coordination_number": 5.61, "oxygen_bond_angstrom": 2.364, "share_of_its_oxygens_on_Si": 0.5, "share_of_its_oxygens_on_Hf": 0.8}, "Mg": {"effective_coordination_number": 3.95, "oxygen_bond_angstrom": 1.982, "share_of_its_oxygens_on_Si": 0.67, "share_of_its_oxygens_on_Hf": 0.43}}, "Si_O_Si_bridges": 41, "oxygens_on_one_Si": 14, "O_O_bonds": 0}, "structure_from_the_learned_potentials": {"cell_angstrom": [10.5, 10.5, 28.0], "elements": "O O O O O O O O O O Si O O Si O Si O Si Si Si O O Si O Si Si O O O O O O O O O Si Si Si Si O O O O Si Si Si Si O O O O O O Si O Si Si Si O Si Si O O O Si O O O O O O O Hf O O Hf O O O Hf Hf O Hf O Hf Hf Hf Hf O Hf O O Hf O O O Hf Hf Hf O O O O O O O O O O O O Hf Hf O Hf Hf O O O Hf O O Hf O O O O O Hf O O O O O O Hf O O Hf O O O O Hf O Mg Ca Mg O O O O O Mg Mg Mg O Mg Ca O", "tags": "0000001010011001100101110011100000010111111100110101001010111010101111111112112222111122112121221122222111122212112212111111212121221221221122221111111111111111", "positions_angstrom": [[5.554, 1.892, 6.291], [6.562, 4.452, 5.782], [10.26, 9.547, 7.728], [0.335, 1.472, 8.847], [4.855, 10.169, 7.655], [3.696, 0.195, 5.314], [8.558, 5.394, 11.723], [0.95, 10.071, 5.401], [3.098, 8.941, 10.082], [6.982, 8.707, 7.756], [5.445, 3.518, 6.585], [9.047, 9.322, 14.554], [4.58, 1.2, 11.523], [2.313, 3.588, 6.218], [0.058, 5.784, 7.994], [3.452, 7.44, 9.606], [4.736, 4.494, 12.155], [0.138, 5.9, 6.379], [1.889, 1.726, 8.45], [4.954, 7.858, 13.558], [4.656, 7.613, 8.56], [2.169, 6.734, 8.981], [9.742, 7.845, 14.497], [7.964, 3.757, 9.788], [2.177, 0.62, 5.775], [10.296, 10.442, 9.057], [7.579, 3.117, 12.414], [2.285, 0.131, 11.913], [6.584, 3.692, 14.726], [8.821, 9.131, 5.698], [3.919, 3.954, 6.127], [5.776, 3.847, 8.175], [0.394, 7.495, 6.029], [2.238, 0.575, 7.383], [6.264, 9.827, 5.515], [5.421, 10.258, 11.57], [7.304, 8.705, 6.143], [2.977, 1.437, 11.252], [0.829, 5.912, 9.396], [9.841, 7.146, 13.063], [8.822, 0.18, 9.564], [6.191, 5.619, 10.144], [4.691, 9.247, 12.648], [1.065, 3.84, 11.605], [7.601, 5.665, 6.225], [6.919, 4.729, 8.979], [7.957, 3.141, 14.045], [6.821, 0.115, 12.231], [7.612, 5.646, 7.847], [3.879, 6.562, 10.924], [9.173, 5.46, 5.778], [1.688, 8.144, 12.163], [2.057, 3.175, 7.766], [10.387, 9.056, 6.185], [0.614, 9.615, 10.179], [5.102, 0.3, 6.171], [5.289, 5.806, 11.48], [5.566, 8.991, 8.521], [1.352, 4.558, 10.162], [1.861, 9.287, 11.086], [8.557, 3.851, 11.302], [7.103, 7.134, 5.688], [5.854, 6.862, 12.618], [1.957, 2.213, 5.352], [9.224, 6.871, 11.577], [1.336, 4.87, 5.868], [5.785, 9.568, 10.085], [8.209, 7.966, 11.158], [2.208, 2.695, 11.895], [10.446, 6.685, 10.486], [2.899, 1.537, 9.668], [10.054, 3.226, 11.509], [2.594, 1.212, 14.963], [1.488, 1.813, 19.02], [4.968, 1.356, 18.996], [1.496, 7.188, 21.153], [8.629, 4.898, 17.74], [10.368, 7.591, 17.422], [8.496, 5.822, 22.629], [10.246, 4.523, 22.258], [4.998, 1.939, 21.156], [4.998, 5.819, 22.625], [10.377, 5.76, 18.369], [8.454, 1.518, 19.021], [1.616, 3.26, 17.254], [8.405, 8.056, 17.258], [6.744, 9.771, 22.255], [6.749, 4.526, 22.256], [0.777, 0.619, 14.232], [6.741, 0.593, 18.372], [6.744, 8.299, 20.863], [3.296, 6.95, 16.852], [1.495, 1.937, 21.157], [1.684, 7.068, 18.942], [1.495, 8.628, 22.678], [8.494, 0.57, 22.632], [5.1, 7.919, 17.044], [10.264, 0.681, 18.51], [10.244, 9.773, 22.256], [3.247, 3.048, 20.872], [10.246, 3.049, 20.87], [8.493, 8.628, 22.675], [4.999, 3.379, 22.682], [5.557, 8.381, 14.997], [3.511, 7.221, 13.83], [6.455, 1.11, 16.564], [0.006, 1.77, 16.837], [4.992, 0.57, 22.628], [10.246, 8.298, 20.866], [3.246, 8.3, 20.866], [3.045, 1.583, 16.904], [8.495, 7.187, 21.151], [3.158, 5.688, 18.554], [8.461, 7.106, 19.038], [4.995, 7.187, 21.151], [3.247, 4.523, 22.258], [3.905, 9.274, 17.909], [1.497, 5.818, 22.626], [9.148, 10.025, 17.192], [6.859, 5.469, 18.61], [4.428, 1.662, 14.278], [8.751, 6.997, 15.469], [1.764, 8.32, 16.988], [6.725, 6.608, 16.89], [8.497, 3.38, 22.682], [5.982, 3.902, 18.189], [10.243, 5.77, 20.67], [0.566, 4.932, 16.6], [8.496, 1.936, 21.158], [5.012, 6.734, 18.906], [1.495, 3.377, 22.686], [3.238, 0.521, 20.671], [1.408, 4.508, 18.916], [3.246, 5.772, 20.672], [10.242, 0.521, 20.673], [3.148, 0.457, 18.562], [4.995, 8.627, 22.679], [6.743, 0.521, 20.672], [9.698, 0.579, 15.314], [3.388, 4.198, 17.3], [1.493, 0.568, 22.63], [6.748, 5.771, 20.668], [6.749, 3.05, 20.869], [3.244, 9.774, 22.256], [6.671, 9.111, 17.831], [5.328, 3.009, 13.128], [6.304, 0.136, 14.547], [2.473, 6.353, 12.437], [1.813, 3.049, 15.172], [9.132, 4.118, 14.519], [1.33, 9.862, 18.233], [1.238, 4.899, 12.811], [8.256, 1.588, 14.415], [7.961, 9.766, 10.881], [0.56, 4.471, 14.662], [2.149, 8.714, 13.966], [2.612, 9.697, 15.574], [8.025, 5.208, 15.807], [5.087, 2.911, 16.476], [0.774, 7.902, 15.077]]}, "structure_after_r2SCAN": {"cell_angstrom": [10.5, 10.5, 28.0], "elements": "O O O O O O O O O O Si O O Si O Si O Si Si Si O O Si O Si Si O O O O O O O O O Si Si Si Si O O O O Si Si Si Si O O O O O O Si O Si Si Si O Si Si O O O Si O O O O O O O Hf O O Hf O O O Hf Hf O Hf O Hf Hf Hf Hf O Hf O O Hf O O O Hf Hf Hf O O O O O O O O O O O O Hf Hf O Hf Hf O O O Hf O O Hf O O O O O Hf O O O O O O Hf O O Hf O O O O Hf O Mg Ca Mg O O O O O Mg Mg Mg O Mg Ca O", "tags": "0000001010011001100101110011100000010111111100110101001010111010101111111112112222111122112121221122222111122212112212111111212121221221221122221111111111111111", "positions_angstrom": [[5.554, 1.892, 6.291], [6.562, 4.452, 5.782], [10.26, 9.547, 7.728], [0.335, 1.472, 8.847], [4.855, 10.169, 7.655], [3.696, 0.195, 5.314], [8.628, 5.293, 11.71], [0.95, 10.071, 5.401], [3.167, 8.868, 10.148], [6.982, 8.707, 7.756], [5.445, 3.518, 6.585], [9.037, 9.111, 14.61], [4.676, 1.173, 11.487], [2.313, 3.588, 6.218], [0.058, 5.784, 7.994], [3.482, 7.376, 9.62], [4.94, 4.298, 12.104], [0.138, 5.9, 6.379], [1.889, 1.726, 8.45], [4.954, 7.776, 13.526], [4.656, 7.613, 8.56], [2.194, 6.742, 8.931], [9.845, 7.687, 14.453], [7.974, 3.731, 9.757], [2.177, 0.62, 5.775], [10.296, 10.442, 9.057], [7.766, 2.937, 12.363], [2.375, 0.158, 11.862], [6.883, 3.431, 14.703], [8.821, 9.131, 5.698], [3.919, 3.954, 6.127], [5.776, 3.847, 8.175], [0.394, 7.495, 6.029], [2.238, 0.575, 7.383], [6.264, 9.827, 5.515], [5.474, 10.212, 11.58], [7.304, 8.705, 6.143], [3.083, 1.447, 11.189], [0.881, 5.896, 9.36], [9.889, 7.103, 12.983], [8.84, 0.16, 9.6], [6.204, 5.629, 10.12], [4.741, 9.195, 12.645], [1.158, 3.819, 11.532], [7.601, 5.665, 6.225], [6.919, 4.729, 8.979], [8.239, 2.908, 13.972], [6.897, 0.027, 12.215], [7.612, 5.646, 7.847], [3.853, 6.413, 10.911], [9.173, 5.46, 5.778], [1.654, 8.193, 12.158], [2.057, 3.175, 7.766], [10.387, 9.056, 6.185], [0.698, 9.638, 10.124], [5.102, 0.3, 6.171], [5.298, 5.688, 11.464], [5.566, 8.991, 8.521], [1.441, 4.552, 10.103], [1.907, 9.307, 11.075], [8.648, 3.764, 11.237], [7.103, 7.134, 5.688], [5.827, 6.77, 12.58], [1.957, 2.213, 5.352], [9.253, 6.783, 11.522], [1.336, 4.87, 5.868], [5.821, 9.543, 10.082], [8.224, 7.845, 11.059], [2.328, 2.712, 11.814], [10.518, 6.632, 10.486], [2.969, 1.53, 9.609], [10.165, 3.173, 11.392], [2.93, 0.938, 14.938], [1.829, 1.523, 18.947], [5.317, 1.065, 18.909], [1.839, 6.873, 21.079], [8.916, 4.612, 17.679], [10.676, 7.279, 17.387], [8.839, 5.507, 22.555], [10.589, 4.208, 22.184], [5.342, 1.624, 21.082], [5.342, 5.504, 22.551], [10.687, 5.457, 18.308], [8.802, 1.227, 18.962], [1.934, 2.981, 17.187], [8.714, 7.772, 17.204], [7.087, 9.457, 22.181], [7.092, 4.211, 22.182], [1.078, 0.147, 14.25], [7.097, 0.307, 18.304], [7.088, 7.984, 20.789], [3.594, 6.682, 16.791], [1.838, 1.622, 21.083], [2.012, 6.752, 18.879], [1.838, 8.313, 22.604], [8.837, 0.255, 22.559], [5.393, 7.657, 16.973], [10.614, 0.386, 18.459], [10.587, 9.458, 22.182], [3.59, 2.734, 20.798], [10.589, 2.734, 20.796], [8.836, 8.314, 22.601], [5.343, 3.064, 22.608], [5.692, 8.189, 14.93], [3.49, 7.203, 13.786], [6.875, 0.88, 16.505], [0.313, 1.481, 16.779], [5.336, 0.255, 22.554], [10.589, 7.984, 20.792], [3.589, 7.985, 20.792], [3.385, 1.333, 16.844], [8.839, 6.872, 21.077], [3.497, 5.393, 18.467], [8.77, 6.82, 18.974], [5.338, 6.873, 21.077], [3.59, 4.208, 22.184], [4.252, 8.992, 17.903], [1.84, 5.503, 22.552], [9.501, 9.73, 17.165], [7.146, 5.2, 18.544], [4.736, 1.428, 14.258], [9.008, 6.712, 15.43], [2.044, 8.038, 16.922], [7.001, 6.334, 16.818], [8.84, 3.065, 22.609], [6.177, 3.678, 18.176], [10.586, 5.455, 20.596], [0.868, 4.649, 16.536], [8.839, 1.622, 21.084], [5.327, 6.468, 18.845], [1.838, 3.062, 22.612], [3.582, 0.206, 20.598], [1.741, 4.206, 18.838], [3.589, 5.457, 20.598], [10.585, 0.206, 20.599], [3.492, 0.172, 18.496], [5.339, 8.312, 22.605], [7.086, 0.206, 20.598], [9.98, 0.313, 15.299], [3.674, 3.944, 17.144], [1.836, 0.254, 22.556], [7.091, 5.456, 20.594], [7.092, 2.735, 20.795], [3.588, 9.46, 22.182], [6.994, 8.847, 17.718], [5.591, 2.796, 13.043], [6.692, -0.159, 14.514], [2.386, 6.398, 12.427], [2.03, 2.71, 15.069], [9.4, 3.905, 14.428], [1.671, 9.566, 18.187], [1.31, 4.831, 12.779], [8.629, 1.37, 14.308], [7.953, 9.647, 10.815], [0.824, 4.197, 14.615], [2.128, 8.772, 13.939], [2.926, 9.446, 15.599], [8.272, 4.928, 15.749], [5.42, 2.635, 16.422], [0.866, 7.823, 15.033]]}, "run_times": ["melt and quench of 2 cells with the learned potential PET-MAD, 64 runs (160 atoms): 2,763 to 6,867 s each on 4 vCPUs (AMD EPYC).", "r²SCAN relaxation, 128 runs (160 atoms): 96 to 1,149 s each on 16 vCPUs (AMD EPYC, Intel Xeon).", "HSE06 single point, 4 runs (160 atoms): 396 to 776 s each on 16 vCPUs (AMD EPYC, Intel Xeon)."]}